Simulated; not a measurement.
{"formula": "Ca3AsBr3", "space_group": "Pm-3m", "property": "lattice thermal conductivity", "of": {"temperature_K": 600}, "method": {"name": "the phonons' Boltzmann equation with three-phonon, four-phonon and isotope scattering, and wave-like tunnelling between branches, on forces from r²SCAN+rVV10", "program": "The DFT code, phono3py 4.13 and FourPhonon 1.3, with our own scripts for the force constants", "known_error": "In our tests near 300 K, some in PBEsol, crystals that were too anharmonic for this method or had imaginary modes came out at 0.3 to 4 times the measured value."}, "notes": ["The crystal is taken as perfectly ordered, and any mixing of its elements on one kind of site, as in a solid solution, would usually lower the conductivity, and greatly if their masses differ widely.", "Wavevectors q are in the reciprocal axes of the conventional cell.", "The remaining notes are on the crystal's structure and ground state.", "The gap in r²SCAN+rVV10 is typically 20 to 30% too narrow, by our tests."], "caution": "Some of these results are doubtful; see the notes after them.", "structure": {"cell": {"a": 5.889}, "sites": [["Ca", "3c", 0, 0.5, 0.5], ["As", "1b", 0.5, 0.5, 0.5], ["Br", "3d", 0.5, 0, 0]], "relaxed_in": "r²SCAN+rVV10", "starting_structure": "a calculated one from the Materials Project"}, "values": {"conductivity_W_per_m_K": null}, "ground_state": {"method": "r²SCAN+rVV10", "program": "dft", "energy_above_hull_meV_per_atom": 0, "magnetic_order": "none"}, "notes_on_the_results": {"notes": ["The conductivity isn't settled, since at 600 K the calculated widths of its phonons are on average 11.5% of their frequencies, and we trust this perturbation theory only up to 8%. Without four-phonon scattering, whose calculated rates are unsure once they are so high, the mean width would be 3.4%. The fitted force constants give no imaginary phonon.", "The solution itself came to 1.10 W/(m K), as a mean over directions. That and the figures below may be far off, and count as no values. In our tests, crystals that were too anharmonic mostly came out at 0.4 to 0.9 times their measured conductivities, but CuI at 4 times. The force constants were fitted to the forces in 70 randomly displaced supercells, with Born charges found by perturbation theory with r²SCAN.", "The heat capacity is 1.41 MJ/(m³ K). In displacements as large as classical thermal motion's, the cubic forces are 28% of the harmonic ones. The strongest bonds set that figure, which says little of a loosely held atom. Over all the modes, most of which carry little heat, the phonons' widths are on average 11.5% of their frequencies, and would be 3.4% without four-phonon scattering. Four-phonon collisions make 43% of the scattering of those that carry the heat.", "Half of the heat is carried by phonons below 98 cm⁻¹, and nine tenths below 173, in a spectrum that reaches 261. Half is carried by free paths of over 2.4 nm, in modes that hold 10% of the heat capacity. Half is carried by phonons that are faster than 2.1 km/s, and half by those that live longer than 1.1 ps. These medians follow whichever modes still carry the heat, so more scattering can raise them.", "By frequency, in steps of 25 cm⁻¹ from zero, the shares of the heat are 11, 4, 14, 23, 21, 15, 4, 4 and 3%, with 3% above 225. By branch, counted from the lowest at each wavevector, the first 6 carry 7, 5, 2, 10, 10 and 8%, and the other 15 together 58%.", "These are the 8 modes with the largest shares of the heat on this mesh of 1,331 wavevectors, each with its number of equivalent wavevectors, its frequency, speed and lifetime, and their joint share: branch 1 at q = (1/11, 0, 0), ×6, 12 cm⁻¹, 2.2 km/s, 34 ps, 3.1%; branch 2 at q = (1/11, 0, 0), ×6, 12 cm⁻¹, 2.2 km/s, 34 ps, 3.1%; branch 1 at q = (1/11, 1/11, 0), ×12, 16 cm⁻¹, 2.1 km/s, 14 ps, 2.2%; branch 5 at q = (5/11, 2/11, 1/11), ×48, 76 cm⁻¹, 3.5 km/s, 0.85 ps, 1.0%; branch 5 at q = (5/11, 1/11, 0), ×24, 56 cm⁻¹, 2.7 km/s, 2.7 ps, 0.9%; branch 11 at q = (3/11, 2/11, 1/11), ×48, 125 cm⁻¹, 2.0 km/s, 2.3 ps, 0.9%; branch 1 at q = (2/11, 1/11, 0), ×24, 25 cm⁻¹, 1.8 km/s, 5.2 ps, 0.9%; branch 8 at q = (3/11, 2/11, 1/11), ×48, 94 cm⁻¹, 3.2 km/s, 0.85 ps, 0.9%. The modes nearest Γ also stand for the longer waves that the mesh misses, so their shares, and those of the lowest frequencies, depend on the mesh. The four-phonon rates are sampled at random, so the lifetime and share of a mode that is scattered mostly that way can be far off.", "It would be 86% higher without four-phonon scattering, the same with one isotope of each element, and the same by relaxation times. The rise without four-phonon scattering is more than those collisions' share suggests, partly since it rests on modes with little other scattering, which are sampled coarsely. Tunnelling between modes gives 22% of it, or 0.24 W/(m K), which is left out of the shares of the heat above. Our own correction for the longest sound waves, which phono3py's mesh samples poorly, gives 3% of the conductivity. In grains of 100 nm, whose walls scatter every phonon, it is 1.05 W/(m K), or 95% as much. That includes 0.24 W/(m K) of tunnelling, which was calculated again with the walls' scattering added to the modes' widths. Of the heat in those grains, tunnelling aside, half is carried below 100 cm⁻¹ and nine tenths below 174, and the lowest three branches carry 11%. Tunnelling isn't calculated again for the mean values without four-phonon scattering and with one isotope of each element, but is held at 0.24 W/(m K).", "By the fitted force constants, the lowest optical mode at Γ is 42 cm⁻¹, with 85% of its kinetic energy on Br; and the lowest mode of the waves that double the cell, at R, is 23 cm⁻¹, with 100% of its kinetic energy on Br. Under 40 cm⁻¹ the fit can be off by tens of cm⁻¹, and can hide a weak instability. A mode can be low because its atoms are heavy, so these shares needn't show which atom is held most loosely.", "At 600 K its phonons are strongly damped. Heat then also shifts their frequencies, which is left out, and can change the value by a third or more.", "A separate calculation of its harmonic spectrum, by frozen waves, found no imaginary mode at its own wavevectors."]}, "run_times": {"this_property": ["Drawing of randomly displaced supercells: 1 s on 4 vCPUs (AMD EPYC).", "r²SCAN+rVV10 single point, 52 runs: from 4 s (28 atoms, 2×2×2 k-mesh) to 14 s (35 atoms, 9 k-points) on 16 vCPUs (AMD EPYC), summing to 8.7 min.", "r²SCAN+rVV10 single point, 22 runs: from 14 s (21 atoms, 9 k-points) to 24 s (35 atoms, 4 k-points) on 4 vCPUs (AMD EPYC), summing to 6.6 min.", "r²SCAN DFPT permittivity and Born charges with their ground state (7 atoms, 5×5×5 k-mesh, further k-points of its own for the field's response): 27 s on 4 vCPUs (AMD EPYC).", "phono3py and FourPhonon, phonon Boltzmann transport with three-phonon scattering and randomly sampled four-phonon processes, after a fit of force constants to given forces (7 atoms, 1,331 three-phonon q-points): 69 s on 16 vCPUs (AMD EPYC).", "Together these used 3.1 vCPU-hours."]}}